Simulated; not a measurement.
{"material": "amorphous Sn₅₀Al₃₁In₁₉ oxide", "family": "amorphous oxide semiconductors", "design": {"base": "Sn", "second": "Al", "second_percent": 31, "third": "In", "third_percent": 19, "fourth": null, "fourth_percent": 0}, "nominal_atomic_percent": {"Al": 11.27, "In": 6.91, "O": 63.64, "Sn": 18.18}, "method": "One cell of this glass, which learned potentials quenched from the melt and DFT then relaxed. One cell's values scatter about the glass's. Springs kept the hot anions from pairing. So fast a quench leaves more disorder than a real glass has, and the composition may really crystallise or unmix. VASP then calculated the cells in r²SCAN+rVV10 at one k-point, without spin. A cell counts as relaxed if no force is over 0.15 eV/Å. A learned potential proposes how the ions follow a strain or a field, and directions in which it slides are pinned. That can leave one cell's modulus a fifth too high. The moduli are Voigt's averages, an upper bound. Neighbours are counted within 1.32 times the cation's usual distance to its three nearest anions, and their means are over the cations. The mean bond length averages each kind of bond's median. The formation energy is from the elements' crystals and molecules, whose runs had their own cutoff and k-meshes, with no correction. The electrons' responses are plain r²SCAN's. The spectrum is of independent electrons on a finer mesh, with the empty bands raised by HSE06's shift. Tauc's line is fitted where α is 30,000 to 200,000 per cm, and no gap is given where it ends well below the cells' lowest transitions. The index is at 633 nm, from ε∞ in a finite field, with that spectrum's dispersion.", "check_against_measurements": {"summary": "Against measurements on dense films and bulk glasses of oxides and oxynitrides, this method's mean error, and its root-mean-square error in a change, were: density 1% low and 5% (45 cases); Young's modulus 18% low and 21% (29 cases); index 1% high and 3% (34 cases); dielectric constant κ 3% low and 37% (76 cases); Tauc gap 13% low and 23% (31 cases, and 1 with no value). Over amorphous materials of all sorts, they were 1% high and 2% for 50 bond lengths, and 1% high and 13% for 53 coordination numbers. No formation energy or thermal conductivity was compared.", "properties": {"density": {"bar": "met", "least_change_taken_as_resolved": "12%"}, "Young's modulus": {"bar": "missed, with an error in a change of 21% (23% among films), against a bar of 11% and 64% for predicting no change", "least_change_taken_as_resolved": "26%"}, "refractive index": {"bar": "missed, with an error in a change of 4.1% among films, against a bar of 3.5% and 19% for predicting no change", "least_change_taken_as_resolved": "7%"}, "dielectric constant κ": {"bar": "missed, with an error in a change of 37% (45% among films), against a bar of 15% and 90% for predicting no change", "least_change_taken_as_resolved": "57%"}, "mean bond length": {"bar": "missed, with an error in a change of 2.7% among films, against a bar of 2% and 22% for predicting no change", "least_change_taken_as_resolved": "4%"}, "mean coordination number": {"bar": "missed, with an error in a change of 13% (15% among films), against a bar of 10% and 69% for predicting no change", "least_change_taken_as_resolved": "17%"}}}, "atoms_in_the_cell": {"Al": 12, "In": 6, "O": 63, "Sn": 18}, "density_g_per_cm3": 5.799, "youngs_modulus_gpa": 142.363, "mean_coordination": 5.361, "mean_bond_length_angstrom": 2.004, "formation_energy_ev_per_atom": -2.213, "bulk_modulus_gpa": 124.668, "shear_modulus_gpa": 54.35, "failures": [], "structure_from_the_learned_potential": {"cubic_cell_side_angstrom": 10.605, "positions_angstrom": {"Al": [[3.996, 8.938, 2.437], [1.468, 9.01, 3.874], [9.048, 9.132, 6.639], [9.513, 3.539, 3.206], [1.857, 3.455, 1.55], [10.507, 6.65, 8.255], [6.865, 6.506, 1.509], [6.032, 10.058, 0.935], [2.158, 7.061, 6.132], [0.791, 4.207, 6.513], [9.717, 0.23, 3.01], [7.787, 0.977, 5.368]], "In": [[8.656, 6.061, 5.469], [6.758, 2.403, 1.713], [3.223, 2.019, 6.868], [3.498, 6.123, 1.301], [1.783, 0.15, 0.388], [0.6, 6.318, 3.297]], "O": [[0.503, 10.436, 4.146], [1.675, 6.577, 7.783], [1.261, 8.177, 2.302], [9.835, 1.953, 3.884], [2.406, 8.811, 6.753], [10.033, 5.517, 6.914], [6.339, 0.336, 6.042], [7.359, 4.584, 8.171], [9.241, 3.017, 9.903], [4.321, 7.237, 2.771], [1.561, 0.691, 6.943], [2.425, 4.643, 0.383], [7.09, 8.167, 0.94], [2.463, 2.169, 0.28], [9.254, 9.054, 2.58], [10.14, 2.882, 6.802], [1.09, 8.752, 10.232], [10.588, 3.674, 1.715], [10.391, 8.444, 7.553], [6.16, 9.813, 9.755], [4.373, 3.374, 5.743], [0.356, 0.614, 9.321], [3.932, 7.034, 5.813], [5.45, 5.616, 0.933], [5.922, 8.478, 4.964], [5.995, 7.039, 9.158], [3.778, 0.639, 5.182], [2.154, 5.039, 2.778], [7.614, 0.655, 1.01], [8.637, 8.134, 5.234], [4.73, 1.501, 8.327], [5.635, 9.838, 2.732], [7.75, 3.639, 3.046], [2.04, 3.685, 7.744], [2.851, 10.405, 2.179], [7.782, 5.301, 0.516], [4.979, 1.114, 1.084], [4.841, 4.787, 3.695], [7.629, 2.685, 5.894], [7.917, 1.232, 8.605], [2.881, 2.665, 2.883], [4.485, 8.916, 0.732], [3.304, 6.843, 9.895], [7.106, 6.852, 3.229], [10.441, 0.59, 1.393], [4.325, 4.224, 9.125], [9.154, 6.87, 9.434], [1.576, 2.876, 5.32], [3.206, 9.015, 4.076], [3.0, 10.094, 9.291], [0.966, 7.63, 4.874], [8.043, 0.19, 3.819], [5.747, 2.062, 3.548], [7.705, 9.116, 7.753], [10.054, 6.421, 1.485], [9.869, 4.965, 4.166], [9.063, 9.426, 10.26], [4.947, 9.218, 7.619], [9.232, 0.252, 6.202], [6.696, 5.432, 5.488], [0.427, 5.289, 9.417], [6.167, 3.107, 10.478], [1.87, 5.325, 5.512]], "Sn": [[4.321, 8.488, 9.408], [4.334, 2.339, 10.114], [10.261, 8.35, 0.935], [6.313, 0.114, 7.969], [5.324, 6.619, 4.444], [2.472, 5.159, 9.029], [6.152, 5.021, 9.699], [9.216, 0.858, 10.31], [4.071, 1.044, 3.178], [1.281, 9.696, 8.242], [7.645, 8.183, 9.534], [8.503, 3.037, 7.92], [6.2, 3.6, 4.781], [7.442, 8.865, 3.613], [4.178, 9.279, 5.794], [9.69, 4.881, 0.173], [0.279, 1.328, 5.566], [3.002, 4.09, 4.392]]}}, "structure_relaxed_by_dft": {"cubic_cell_side_angstrom": 10.599, "positions_angstrom": {"Al": [[3.985, 8.932, 2.433], [1.471, 9.01, 3.867], [9.043, 9.122, 6.635], [9.502, 3.541, 3.208], [1.857, 3.449, 1.55], [10.499, 6.649, 8.248], [6.863, 6.488, 1.514], [6.026, 10.066, 0.934], [2.16, 7.053, 6.13], [0.784, 4.204, 6.508], [9.71, 0.236, 3.006], [7.782, 0.977, 5.358]], "In": [[8.644, 6.05, 5.477], [6.767, 2.415, 1.707], [3.219, 2.017, 6.87], [3.487, 6.136, 1.301], [1.785, 0.148, 0.391], [0.603, 6.312, 3.299]], "O": [[0.505, 10.435, 4.137], [1.669, 6.562, 7.773], [1.284, 8.177, 2.29], [9.813, 1.951, 3.882], [2.42, 8.793, 6.769], [10.018, 5.499, 6.922], [6.34, 0.324, 6.036], [7.354, 4.59, 8.167], [9.245, 3.017, 9.899], [4.318, 7.236, 2.78], [1.562, 0.679, 6.932], [2.445, 4.628, 0.383], [7.092, 8.156, 0.95], [2.462, 2.163, 0.285], [9.26, 9.05, 2.582], [10.132, 2.878, 6.791], [1.096, 8.733, 10.211], [10.58, 3.674, 1.722], [10.383, 8.432, 7.551], [6.159, 9.81, 9.756], [4.366, 3.375, 5.746], [0.357, 0.616, 9.307], [3.931, 7.02, 5.812], [5.437, 5.619, 0.929], [5.918, 8.475, 4.953], [5.988, 7.039, 9.147], [3.789, 0.647, 5.188], [2.145, 5.029, 2.772], [7.613, 0.662, 1.006], [8.628, 8.125, 5.232], [4.737, 1.498, 8.323], [5.625, 9.835, 2.724], [7.74, 3.658, 3.051], [2.025, 3.674, 7.743], [2.852, 10.401, 2.178], [7.774, 5.287, 0.521], [4.978, 1.115, 1.074], [4.836, 4.78, 3.685], [7.613, 2.678, 5.893], [7.911, 1.241, 8.6], [2.884, 2.659, 2.883], [4.477, 8.901, 0.727], [3.301, 6.835, 9.876], [7.103, 6.839, 3.232], [10.434, 0.589, 1.391], [4.317, 4.218, 9.095], [9.142, 6.857, 9.422], [1.567, 2.876, 5.306], [3.207, 9.025, 4.077], [3.003, 10.106, 9.286], [0.976, 7.632, 4.87], [8.034, 0.187, 3.81], [5.752, 2.056, 3.541], [7.708, 9.115, 7.757], [10.057, 6.421, 1.484], [9.861, 4.962, 4.175], [9.059, 9.422, 10.258], [4.952, 9.215, 7.617], [9.224, 0.248, 6.195], [6.684, 5.426, 5.497], [0.432, 5.299, 9.424], [6.157, 3.117, 10.471], [1.862, 5.322, 5.508]], "Sn": [[4.308, 8.489, 9.396], [4.329, 2.339, 10.104], [10.263, 8.351, 0.933], [6.316, 0.115, 7.967], [5.325, 6.61, 4.449], [2.463, 5.148, 9.026], [6.133, 5.026, 9.685], [9.215, 0.865, 10.298], [4.075, 1.038, 3.182], [1.282, 9.69, 8.237], [7.639, 8.177, 9.536], [8.502, 3.047, 7.915], [6.186, 3.595, 4.78], [7.438, 8.857, 3.603], [4.183, 9.279, 5.796], [9.684, 4.88, 0.176], [0.28, 1.326, 5.561], [2.997, 4.091, 4.389]]}}, "run_times": ["melt and quench on the learned potential PET-MAD-S 1.6 (with VASP's single points, to correct its pressure), 6 runs (99 atoms): 1,876 to 4,034 s each on 16 vCPUs (AMD EPYC, Intel Xeon).", "r²SCAN+rVV10 relaxation in VASP, 6 runs (99 atoms): 344 to 1,403 s each on 16 vCPUs (AMD EPYC).", "r²SCAN response to a field in VASP, 4 runs (99 atoms): 2,293 to 3,090 s each on 16 vCPUs (AMD EPYC).", "r²SCAN+rVV10 force constants in VASP, 4 runs (99 atoms): 1,146 to 1,672 s each on 16 vCPUs (AMD EPYC).", "r²SCAN+rVV10 elastic constants in VASP, 6 runs (99 atoms): 1,008 to 1,868 s each on 16 vCPUs (AMD EPYC).", "HSE06 levels in VASP, 4 runs (99 atoms): 242 to 303 s each on 16 vCPUs (AMD EPYC).", "r²SCAN optical spectrum in VASP, 4 runs (99 atoms): 1,478 to 4,275 s each on 16 vCPUs (AMD EPYC)."]}